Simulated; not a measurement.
{"formula": "Ba7H12Cl2", "space_group": "P-6", "property": "band gap", "method": {"name": "HSE06, without phonons or spin–orbit coupling, but for the values that name the coupling", "program": "dft"}, "values": {"band_gap_eV": 4.47, "gap_type": "direct", "valence_top_at": "M", "conduction_bottom_at": "M", "least_direct_gap_eV": 4.47, "band_gap_with_spin_orbit_eV": 4.46}, "structure": {"cell": {"a": 10.667, "c": 4.224}, "sites": [["Ba", "1a", 0, 0, 0], ["Ba", "3j", 0.4125, 0.11, 0], ["Ba", "3k", 0.1191, 0.7166, 0.5], ["H", "3j", 0.12, 0.277, 0], ["H", "3j", 0.4256, 0.3667, 0], ["H", "3k", 0.049, 0.4389, 0.5], ["H", "3k", 0.2165, 0.1105, 0.5], ["Cl", "1c", "1/3", "2/3", 0], ["Cl", "1f", "2/3", "1/3", 0.5]], "relaxed_in": "r²SCAN", "starting_structure": "a calculated one from the Alexandria database"}, "ground_state": {"method": "r²SCAN", "program": "dft", "energy_above_hull_meV_per_atom": 0, "band_gap_eV": 3.82, "magnetic_order": "none"}, "notes_on_the_results": {"notes": ["The gap with spin–orbit coupling is HSE06's, less the 0.01 eV that the coupling takes from the gap in r²SCAN on this structure."], "on_the_method": {"known_error": "In our tests on ten ionic halides to which it gave 4 to 6 eV, HSE06 was 1.1 to 2.6 eV narrower than the measured band gap."}}, "run_times": {"this_property": ["HSE06 single point with band energies (21 atoms, 20 k-points, bands at 5 k-points): 22 s on 16 vCPUs (AMD EPYC).", "r²SCAN+SOC single point with band energies (21 atoms, 54 k-points, with a search for the band edges over many further k-points): 41 s on 16 vCPUs (AMD EPYC).", "Together these used 17 vCPU-minutes.", "Of these, the runs added for a study of the band edges with spin–orbit coupling (methods run: r²SCAN+SOC) used 11 vCPU-minutes.", "A calculation may also rest on runs that weren't added for it."]}}